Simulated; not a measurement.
{"formula": "LaPtGe", "space_group": "P-6m2", "property": "Bader charges", "method": {"name": "r²SCAN, with Bader's analysis of the density", "program": "our DFT code", "known_error": "In our tests on over 100 crystals, our DFT code's and VASP's mean charges of an element differed by 0.01 e in the median, and by about 0.3 e at most, in perchlorates, where our DFT code's match a calculation with all the electrons."}, "notes": ["A Bader charge is not an oxidation state: in a salt it's usually smaller, and in an alloy it also counts how the atoms share the space.", "Our own script averages the atoms' charges, and gives any maximum of the density on a bond between two like atoms of a non-metal or metalloid to those atoms.", "Electrons between the atoms, as in an electride, count as an atom's unless the density has a maximum there.", "The values leave out spin–orbit coupling."], "caution": "The crystal's structure or ground state is in some doubt; see the notes after the results.", "values": {"mean_charges_e": {"La": 1.66, "Pt": -1.29, "Ge": -0.37}, "mean_basin_volumes_Å3": {"La": 21.5, "Pt": 26.5, "Ge": 21.0}}, "structure": {"cell": {"a": 4.354, "c": 4.203}, "sites": [["La", "1a", 0, 0, 0], ["Pt", "1d", "1/3", "2/3", 0.5], ["Ge", "1f", "2/3", "1/3", 0.5]], "relaxed_in": "r²SCAN", "starting_structure": "a calculated one from the Alexandria database"}, "ground_state": {"method": "r²SCAN", "program": "our DFT code", "energy_above_hull_meV_per_atom": 30, "magnetic_order": "none"}, "notes_on_the_results": {"notes": ["The remaining notes are on the crystal's structure and ground state.", "The crystal lies 30 meV per atom above another structure of this formula, one from the Materials Project in space group I4_1md."]}, "run_times": {"this_property": ["Our DFT code, r²SCAN single point with Bader charges (3 atoms, 3,600 k-points): 24 s on 4 vCPUs (Intel Xeon)."]}}